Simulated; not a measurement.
{"step": "Ta(NH)I4* → TaI4* + NH*", "face": "ε-TaN(10-11)", "about": "Part of a network of reactions for the thermal atomic layer deposition of TaN on itself. The slab was cut from the crystal at rev-vdW-DF2's lattice (a = 5.210, c = 2.913 Å), and is 9.2 Å thick, with its lowest 58% of atoms held and N outermost. In rev-vdW-DF2 it had the lowest surface energy of 12 endings with the film's own formula, of 4 low-index faces that aren't polar, each in its smallest cell. In rev-vdW-DF2's tests of this slab with Cl, CO and an adatom, a finer k-mesh than the energies' moved an energy of adsorption by up to 0.02 eV (0.7%), a wider cell (where the site was the same) by 0.006 eV (0.3%), and more held layers by 0.03 eV (1.1%), where the percentages are of those energies' mean size. Vibrations are taken on a rigid slab, so by the reduced mass the stretch of a bond to one of its N, other than H's, can be a quarter or more too low. The film is taken to be this form of the crystal, though it may grow in another, or be amorphous.", "method": "Plane-wave PAW DFT in our DFT code. rev-vdW-DF2 made the structures and vibrations, from starts that learned potentials proposed, and r²SCAN+rVV10, optB88-vdW and RPBE are single points on those structures. optB88-vdW is close kin to rev-vdW-DF2, so their agreement shows little, and RPBE has no dispersion, so it binds large fragments too weakly. A star marks what is adsorbed. Each fragment is alone in its cell on a clean face, where a film that grows is crowded and rough. Energies are electronic, with no zero-point energy unless they say so. The slab is Ta48N48, with its lowest 56 atoms held, in a cell of 1.12 nm² by 27.5 Å, with a dipole correction. Its k-mesh is 2×2 shifted for structures and 3×3 shifted for energies, which are extrapolated from a Gaussian smearing of 0.2 eV. Each energy had a search for lower electronic states. rev-vdW-DF2's also tested for a magnet, and the other methods have spin only where it found one. Wavenumbers are with the slab held still, so by the reduced mass the stretch of a bond to one of its atoms is too low, by up to about half where that atom is much the lighter. Reactants and products are each at their lowest found, and apart, from runs that aren't among those timed here. Atoms count as bonded within 1.22 times the sum of their covalent radii plus 0.1 Å, and hollows of different stacking aren't told apart.", "search": "The learned potential PET-MAD began 18 scans and 40 guesses with the bonds half made, and refined the lowest, which it also tried at 24 other places. Another learned potential climbed from 32 copies of the lowest tops. DFT tried 2 of the lowest paths, and a lower one may exist. Moves between sites and conformers are taken to be faster than the step. One calculator jumped between all these structures, which is the likely cause of any warning on its trajectory's energy.", "known_errors": ["Against 15 barriers of small molecules on Ru, Rh, Ir and NiAl, derived from measurements (three are those of functionals that match molecular beams, one of them RPBE), the mean absolute error was 0.41 eV (46% of the mean size) in rev-vdW-DF2, 0.50 (55%) in r²SCAN+rVV10, 0.35 (39%) in optB88-vdW and 0.16 (18%) in RPBE. On average rev-vdW-DF2 put the 7 from the gas 0.56 eV (77%) too low, the 5 splittings on the surface 0.29 eV (31%) too low and the 3 recombinations 0.28 eV (22%) too high. In rev-vdW-DF2, 29 differences between them of over 0.2 eV (0.87 on average) were 58% off, and 86% had the right sign. So rev-vdW-DF2 missed our pass mark (0.2 eV and 25%, with differences under 50% off and 85% right in sign). RPBE met it. Trends between faces are barely tested. No measured case had a halogen, a precursor or a large ligand, or was on Mo or a silicide.", "In all 26 whole reactions that were checked against tabulated enthalpies (of metal halides, carbonyls and RuO₄), all four methods put the way from the gaseous precursor to the film too far uphill, by a mean 1.6 to 1.9 eV a molecule (47% to 57% of the mean size). Their spread doesn't show this error, and how it's shared among the steps is unknown.", "A random 162 steps were searched again on PET-MAD alone, about three times as hard and from another seed. In rev-vdW-DF2 its top was over 0.1 eV lower (about 14% of a typical barrier) in 24, and that much higher in 11. Only 10 of the lower ones were converged saddles that lead to the products, and those were at most 0.5 eV lower.", "As a test of the program alone, VASP made r²SCAN+rVV10 single points on the same structures for 1099 steps of smaller fragments without spin. Its barriers differed from our DFT code's by a mean 0.004 eV (0.6% of their mean size), and by at most 0.03."], "outcome": "The top is a saddle that was converged on DFT's forces, with a negative curvature along its mode. DFT relaxations from its two sides gave the structures before and after it. Those could stop at 0.05 eV/Å, so either may be a shelf and no true minimum.", "top_above_the_reactants_eV": {"rev-vdW-DF2": 1.15, "r²SCAN+rVV10": 1.23, "optB88-vdW": 1.14, "RPBE": 1.05, "range": "0.18 eV, 16% of their mean size (0.09 eV without RPBE)"}, "reaction_energy_eV": {"rev-vdW-DF2": -0.16, "r²SCAN+rVV10": -0.16, "optB88-vdW": -0.16, "RPBE": -0.23, "range": "0.07 eV, 39% of their mean size (0.00 eV without RPBE)", "signs": "agree"}, "rates": {"about": "By transition-state theory, at kT/h over the highest in free energy of the top and the two sides, with no tunnelling, diffusion or count of equivalent paths. Where two fragments meet, a constant is per site, and is to be multiplied by both coverages. The adsorbate's atoms vibrate harmonically on a rigid slab, with imaginary modes and those under 50 cm⁻¹ raised to that, which understates the entropy of what is loosely bound.", "°C": [200, 300, 400], "forward": {"rev-vdW-DF2_zero_point_change_to_the_top_eV": -0.01, "rev-vdW-DF2_prefactor_over_the_top_at_300_°C_per_s": "2.6e+12", "log10_rate_constant_per_s": {"rev-vdW-DF2": [0.2, 2.3, 3.8], "r²SCAN+rVV10": [-0.6, 1.6, 3.3], "optB88-vdW": [0.3, 2.4, 3.9], "RPBE": [1.2, 3.2, 4.6], "range": [1.8, 1.6, 1.3], "range_without_RPBE": [0.9, 0.8, 0.6]}}, "backward": {"rev-vdW-DF2_zero_point_change_to_the_top_eV": 0.0, "rev-vdW-DF2_prefactor_over_the_top_at_300_°C_per_s": "1.1e+12", "log10_rate_constant_per_s": {"rev-vdW-DF2": [-2.0, 0.4, 2.2], "r²SCAN+rVV10": [-2.8, -0.2, 1.6], "optB88-vdW": [-1.8, 0.6, 2.3], "RPBE": [-1.7, 0.7, 2.4], "range": [1.1, 0.9, 0.8], "range_without_RPBE": [1.0, 0.8, 0.7]}}}, "in_rev-vdW-DF2": {"apart": {"Ta(NH)I4*": "Ta to 1 N and 2 Ta; I to 1 Ta (×2); I to 2 Ta; N to 2 Ta", "TaI4*": "Ta to 1 N and 3 Ta; I to 2 Ta (×2); I to 1 Ta", "NH*": "N to 3 Ta"}, "along_the_path": {"before": {"eV_against_the_top_on_the_structures_mesh": -1.16, "parting_Ta1–N6_Å": 2.02, "bonded": "Ta to 1 N and 2 Ta; I to 1 Ta (×2); I to 2 Ta; N to 2 Ta"}, "top": {"eV_against_the_top_on_the_structures_mesh": 0.0, "parting_Ta1–N6_Å": 3.0, "bonded": "Ta to 1 N and 2 Ta; I to 1 Ta; I to 2 Ta; N to 2 Ta"}, "after": {"eV_against_the_top_on_the_structures_mesh": -0.14, "parting_Ta1–N6_Å": 3.92, "bonded": "Ta to 1 N and 2 Ta; I to 1 Ta; I to 2 Ta; N to 3 Ta"}}, "at_the_top": {"bonds_to_the_slab_Å": {"Ta1–N(s)": [1.95], "Ta1–Ta(s)": [3.13, 3.13], "I2–Ta(s)": [2.91], "I3–Ta(s)": [2.87, 3.06], "N6–Ta(s)": [2.03, 2.09]}, "own_bonds_Å": {"Ta1–I2": 2.8, "Ta1–I3": 2.93, "Ta1–I4": 2.73, "Ta1–I5": 2.71, "N6–H7": 1.02}, "bader_charge_e": -1.16, "bader_charges_e": {"Ta1": 1.64, "I2": -0.41, "I3": -0.47, "I4": -0.47, "I5": -0.43, "N6": -1.39, "H7": 0.38}, "work_function_eV": {"clean": 4.28, "with_it": 4.57}, "d_band_centre_of_the_bonded_atoms_when_clean_eV": 0.9, "largest_move_of_a_slab_atom_Å": 0.21, "wavenumbers_cm-1": "24i 20 30 32 44 56 65 83 90 106 115 132 146 150 183 206 466 573 604 808 3376", "structure_Å": "Ta1 0.00 0.00 1.92; I2 -2.77 0.09 2.29; I3 2.91 0.23 1.64; I4 0.59 -2.12 3.53; I5 0.23 2.49 2.96; N6 -1.35 -2.28 0.51; H7 -1.16 -2.60 1.46; Ta(s) 1.35 -0.66 -0.83; Ta(s) -1.99 -0.59 -0.43; N(s) -0.22 0.45 0.03; Ta(s) 3.53 2.01 -0.53; Ta(s) -0.60 -3.23 -1.18"}}, "run_times": ["a search for a fragment's poses with the learned potential PET-MAD (103 atoms): 1,013 s on 16 vCPUs (Intel Xeon).", "a search for a step's saddles with the learned potential PET-MAD (103 atoms): 2,719 s on 16 vCPUs (Intel Xeon).", "rev-vdW-DF2 search for a saddle and its ends in our DFT code, with the learned potential PET-MAD choosing the steps (103 atoms): 1,367 s on 16 vCPUs (AMD EPYC).", "rev-vdW-DF2 relaxation of a slab in our DFT code (96 atoms): 72 s on 16 vCPUs (AMD EPYC).", "rev-vdW-DF2 single point on a slab in our DFT code, with a search for lower electronic states, 3 runs (96 to 103 atoms): 88 to 3,907 s each on 16 vCPUs (AMD EPYC, Intel Xeon).", "r²SCAN+rVV10 single point on a slab in our DFT code, with a search for lower electronic states, 2 runs (96 to 103 atoms): 280 to 353 s each on 16 vCPUs (AMD EPYC).", "optB88-vdW single point on a slab in our DFT code, with a search for lower electronic states, 2 runs (96 to 103 atoms): 103 to 127 s each on 16 vCPUs (AMD EPYC, Intel Xeon).", "RPBE single point on a slab in our DFT code, with a search for lower electronic states, 2 runs (96 to 103 atoms): 103 to 126 s each on 16 vCPUs (AMD EPYC, Intel Xeon).", "searches for saddles and their ends with a learned potential, and not DFT (103 atoms): 32 s on one shared H100.", "rev-vdW-DF2 force constants of an adsorbate by finite differences in our DFT code, 2 runs (103 atoms): 494 to 2,088 s each on 16 vCPUs (AMD EPYC, Intel Xeon)."]}